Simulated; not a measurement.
{"formula": "RhRuF6", "space_group": "R-3", "property": "surface energy and band edges", "of": {"face": "(1 0 -1 0)", "termination": "RhF2 (out of RhRuF6), with RuF4 (out of RhRuF6) at 1.42 Å and RhRuF6 at 2.83 Å beneath it as cut"}, "method": {"name": "r²SCAN on a slab, with HSE06 for the band edges that are marked so", "program": "dft"}, "notes": ["The cut isn't flat, but goes round some atoms.", "The cut breaks 11.9 Rh–F (2.00 Å) bonds per nm², for the two new faces together.", "The slab is bare and stoichiometric. A learned potential (PET-OMat) chose its cut and starting positions, from which r²SCAN relaxed it, with its middle held.", "The remaining notes are on the crystal's structure and ground state.", "r²SCAN can choose the wrong magnetic order, or give one to a crystal that really has none."], "caution": "Some of these results are doubtful; see the notes after them.", "structure": {"cell": {"a": 4.935, "c": 13.653}, "sites": [["Rh", "3a", 0, 0, 0], ["Ru", "3b", 0, 0, 0.5], ["F", "18f", 0.0048, 0.3414, 0.2508]], "relaxed_in": "r²SCAN", "starting_structure": "a calculated one from the Open Quantum Materials Database", "slab": {"atoms": 96, "thickness_A": 17.1, "surface_cell": {"a": 4.94, "b": 13.65, "gamma": 90.0}}}, "values": {"surface_energy_J_per_m2": null, "ionisation_energy_eV": null, "electron_affinity_eV": null}, "ground_state": {"method": "r²SCAN", "program": "dft", "energy_above_hull_meV_per_atom": 0, "magnetic_order": "antiferromagnetic", "kind_of_order_is_decided_in_this_method": false}, "notes_on_the_results": {"notes": ["The slab, or the cell that it's set against, may not have kept the crystal's state of spins and orbitals, since the slab has under a quarter of that cell's gap. So its figures are unreliable, and none is given as a value.", "The remaining notes are on the crystal's structure and ground state.", "The magnetic order is undecided, since the lowest states are too close to rank with confidence.", "Without a U, the gap in r²SCAN of a compound with moments on an open d shell can be several times too narrow.", "The ground state leaves out spin–orbit coupling, which is strong on Ru, and can change or remove the moments, and with them the order and any gap."], "on_the_method": {"known_error": "None applies, since it gives no value."}}, "run_times": {"this_property": ["The learned potential PET-OMat, first guess at the structure, which DFT may not use (16 atoms): 17 s on 4 vCPUs (AMD EPYC).", "The learned potential PET-OMat, screening and relaxations of candidate slabs, 4 runs: from 79 s (at most 96 atoms, 1 face) to 6.9 min (at most 96 atoms, 13 faces) on 16 vCPUs (AMD EPYC), summing to 12 min.", "r²SCAN relaxation in a fixed cell, 8 runs (spin-polarised, cell with vacuum): from 1.7 min (32 atoms, 25 k-points, 6 steps) to 13 min (80 atoms, 20 k-points, 4 steps) on 16 vCPUs, summing to 57 min.", "r²SCAN relaxation in a fixed cell (128 atoms, 20 k-points, spin-polarised, cell with vacuum, 7 steps): 23 min on 32 vCPUs (Intel Xeon).", "r²SCAN single point, 12 runs (spin-polarised): from 23 s (16 atoms, 180 k-points) to 22 min (64 atoms, 44 k-points, cell with vacuum) on 16 vCPUs, summing to 78 min.", "r²SCAN single point (128 atoms, 42 k-points, spin-polarised, cell with vacuum): 22 min on 32 vCPUs (Intel Xeon).", "r²SCAN single point with band energies, 3 runs (spin-polarised): from 16 s (16 atoms, 96 k-points, bands at 1 k-point) to 29 min (96 atoms, 44 k-points, bands at 22 k-points, cell with vacuum) on 16 vCPUs (Intel Xeon), summing to 50 min.", "r²SCAN single point with band energies (16 atoms, 48 k-points, bands at 1 k-point, spin-polarised): 22 s on 4 vCPUs (Intel Xeon).", "r²SCAN single point with band energies (128 atoms, 42 k-points, bands at 17 k-points, spin-polarised, cell with vacuum): 25 min on 32 vCPUs (Intel Xeon).", "HSE06 single point with band energies (16 atoms, 48 k-points, bands at 6 k-points, spin-polarised): 54 s on 16 vCPUs (Intel Xeon).", "HSE06 single point, 2 runs (spin-polarised, cell with vacuum): 10 min (32 atoms, 20 k-points) and 16 min (64 atoms, 10 k-points) on 16 vCPUs (Intel Xeon).", "HSE06 single point (80 atoms, 9 k-points, spin-polarised, cell with vacuum): 20 min on 32 vCPUs (Intel Xeon).", "Together these used 108 vCPU-hours.", "These runs were for 3 cuts of its faces together."]}}